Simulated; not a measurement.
{"property": "hyperfine couplings of a paramagnetic defect, as ESR and ENDOR would see them", "host": "4H-SiC", "formula": "SiC", "defect": "an interstitial C", "symbol": "C_i", "charge": 1, "spin_S": "1/2", "method": "Every coupling is calculated by DFT, and not measured, in the plane-wave PAW program VASP 6.6.1 (a patched build), with the tensors as in Szász, Hornos, Marsman and Gali (Phys. Rev. B 88, 075202). Each is under its method's name: the screened hybrid HSE06; DD-PBE0, an unscreened hybrid with a share of 1/ε∞ = 0.151 of exact exchange (with ε∞ from r²SCAN in our DFT code); the meta-GGA r²SCAN; or the GGA PBEsol. With less exact exchange a trapped carrier tends to spread further. The cell has 160 sites, on r²SCAN's lattice from our DFT code, with the Γ point alone, a cutoff of 400 eV and the PAW files C and Si_GW. The starting structure and the spin came from an earlier search over sites, shapes and spins, in r²SCAN and HSE06 in our DFT code. HSE06 relaxed it at that spin, aiming at forces under 0.05 eV/Å. Each method was then made self-consistent at that one structure and spin, from HSE06's orbitals. To show the one k-point's error, which is probably smaller in the hybrids, PBEsol was also run on a 2×2×2 Monkhorst–Pack mesh. The contact term includes VASP's perturbative term for the core's polarisation at C, which VASP finds with a GGA's potential in every method. It leaves out the frozen core's polarisation at Si. The calculation is scalar-relativistic, with no spin–orbit coupling, and so has no g shift and no orbital term. It has no vibrations either. Nuclear spins, moments and abundances are from EasySpin's table, after Stone (IAEA INDC(NDS)-0658 and 0650).", "lab_check": "For nuclei other than transition-metal guests' own, the method passed its check against 73 measured couplings of 45 centres: HSE06's median error in a coupling's size was 7%, with 65 within 30%. DD-PBE0's was 7%, r²SCAN's 10% and PBEsol's 19%. HSE06's median error in 16 measured quadrupole couplings' sizes was 8%, and 58 of 71 centres had the point group of their source's model. Signs weren't checked, and many of the measured values were read from abstracts or from others' tables. Another 8 measured centres have no finished calculation.", "known_error": "In tests in HSE06 on a few centres, the largest coupling of the atom with the most spin changed by up to 7% in a cell twice as large (5 centres, in SiC, AlN, Si₃N₄ and HfO₂), by up to 3% with a higher cutoff and finer grids (9 centres), and by under 1% when relaxed further (10). In the first two of those tests, weaker couplings changed by up to 11% and 6%. All of those were at the Γ point. For five more centres in smaller cells of InGaZnO₄, In₂O₃ and ZnO, three of them at a mean-value point, the higher cutoff and finer grids changed none by over 4%. In narrower gaps the spin reaches further, and the errors are larger: for Se⁺ in Si, in PBEsol, 512 sites on a mesh changed the nearest Si's coupling by about 20%, and a weaker one by over a factor of two. Each PAW file was tested on a few small radicals or free ions, against all-electron X2C in PySCF in the same functional, with the coupling's operator by our own code. Each isotope below has VASP's error in a for the worst test with s-like spin, and for the worst with pure p or d spin, whose a comes from polarisation alone, where there was such a test. Those errors are percentages of the all-electron HSE06 value, and a positive one lies on the side away from zero. With p or d spin, much of r²SCAN's and PBEsol's difference from HSE06 in a is this error in the core's treatment, so b and the atoms' spins compare the functionals more fairly. The field gradients weren't tested in that way. Quadrupole couplings of B, Zn, Ga, Ge and In may be somewhat off. Searching 61 defects again, with three times the random moves, found a lower state at 7 of their 183 stable charges (4%).", "definitions": "Couplings are for H = S·A·I, with the state's whole spin S, and include the sign of the isotope's magnetic moment. The isotropic part a is the contact term. The axial part b is half of the dipolar principal value of largest size, so an axial tensor has a + 2b along its axis and a − b across it. At g = 2, 28.0 MHz splits a line by 1 mT. Vzz is the electric field gradient's principal value of largest size, and η is |Vxx − Vyy|/|Vzz|. In the methods other than HSE06, b and Vzz are from the principal values whose axes lie nearest to HSE06's. An atom's spin is the net spin, in electrons, of all the space that is nearer to it than to any other atom, so a vacancy's is shared among its neighbours. The parts by angular momentum are those within its PAW sphere, which misses much of a diffuse orbital and can take in some of a neighbour's. Places are in Å from the defect's middle. They and the axes are in the Cartesian frame of the primitive cell below. A small v is a vacancy.", "structure_in_HSE06": {"in_words": "One C lies 0.66 Å from a 4-fold site of C, with 1 C at 1.31 Å and 2 Si at 1.83 to 1.84 Å. Of the host's other atoms, these have drawn apart: Si–C from 1.89 to 2.63 Å and Si–C from 1.89 to 2.58 Å.", "atoms_as_element_x_y_z_spin": ["C -0.45 -0.27 -0.39 0.25", "C 0.45 0.27 0.39 0.43", "Si -1.75 -1.07 0.63 0.03", "Si -0.10 0.00 -2.17 0.03", "Si 1.76 -0.95 0.80 0.02", "Si 0.10 2.02 0.72 0.02"]}, "spin_on_all_atoms_by_element": {"HSE06": {"C": 0.84, "Si": 0.16}, "DD-PBE0": {"C": 0.83, "Si": 0.17}, "r²SCAN": {"C": 0.84, "Si": 0.16}, "PBEsol": {"C": 0.8, "Si": 0.2}, "PBEsol on the mesh": {"C": 0.79, "Si": 0.21}}, "isotopes": {"¹³C": {"I": "1/2", "γ/2π_MHz/T": 10.708, "natural_abundance_percent": 1.07, "tests_on_radicals": {"with s-like spin": {"all_electron_a_in_HSE06_MHz": 288, "VASP's_error_percent": {"HSE06": 1, "r²SCAN": 9, "PBEsol": 5}}, "with pure p spin": {"all_electron_a_in_HSE06_MHz": 83.2, "VASP's_error_percent": {"HSE06": 5, "r²SCAN": 40, "PBEsol": 19}}, "VASP's_error_in_b_in_HSE06_percent": 3}}, "²⁹Si": {"I": "1/2", "γ/2π_MHz/T": -8.465, "natural_abundance_percent": 4.6832, "tests_on_radicals": {"with s-like spin": {"all_electron_a_in_HSE06_MHz": -416, "VASP's_error_percent": {"HSE06": 1, "r²SCAN": -5, "PBEsol": 2}}, "with pure p spin": {"all_electron_a_in_HSE06_MHz": -145, "VASP's_error_percent": {"HSE06": 3, "r²SCAN": -15, "PBEsol": 8}}, "VASP's_error_in_b_in_HSE06_percent": -1}}}, "about_the_shells": "No symmetry was imposed on the runs. The approximate point group has those of the crystal's operations that keep the nearby atoms within 0.07 Å (0.2 Å in a flexible network, if its bonds match), and the main spins and their couplings within 15%, in HSE06 or on a mesh if one was run. Spins and tensors are averaged over it, since the supercell and its k-point often have less symmetry than the defect. Where they split like nuclei by more than that, the group found is too low. A shell is the nuclei of one element that lie about as far from the defect's middle and whose principal values match within about 5% of the largest, by symmetry or by chance. Its values are their mean, and its place, neighbours and axis are those of one of them. Only the defect's own atoms, those with the most spin and the most strongly coupled are given, and none that lies nearly as close to the defect's image in the next cell. The values are for one frozen structure, whose spin can be gathered on fewer atoms than ESR finds. A real centre that hops or tunnels between like distortions shows their average, and one on another of the host's sites may differ.", "approximate_point_group": "C1", "shells": [{"nucleus": "¹³C", "count": 1, "role": "the defect's own and the one with the most spin in HSE06", "place_Å": "0.45 0.27 0.39", "neighbours": "1 C at 1.31 Å and 2 Si at 1.82 to 1.83 Å", "spin_on_each_atom": {"HSE06": 0.433, "DD-PBE0": 0.416, "r²SCAN": 0.46, "PBEsol": 0.377, "PBEsol on the mesh": 0.353}, "spin_in_its_sphere_in_HSE06": {"s": 0.012, "p": 0.233}, "isotropic_a_MHz": {"HSE06": 30.9, "DD-PBE0": 25.8, "r²SCAN": 74.4, "PBEsol": 19.1, "PBEsol on the mesh": 16.6}, "core's_part_of_a_in_HSE06_MHz": -50.8, "axial_b_MHz": {"HSE06": 46.1, "DD-PBE0": 44.3, "r²SCAN": 50.8, "PBEsol": 38.9, "PBEsol on the mesh": 36.6}, "principal_values_in_HSE06_MHz": [123, -17.7, -12.8], "axis_of_b_in_HSE06": "-0.36 -0.52 0.77"}, {"nucleus": "¹³C", "count": 1, "role": "the defect's own", "place_Å": "-0.45 -0.27 -0.39", "from_the_nearest_atom_with_the_most_spin_Å": 1.31, "neighbours": "1 C at 1.31 Å and 2 Si at 1.83 to 1.84 Å", "spin_on_each_atom": {"HSE06": 0.249, "DD-PBE0": 0.249, "r²SCAN": 0.23, "PBEsol": 0.236, "PBEsol on the mesh": 0.258}, "spin_in_its_sphere_in_HSE06": {"s": 0.005, "p": 0.13}, "isotropic_a_MHz": {"r²SCAN": 26.7}, "core's_part_of_a_in_HSE06_MHz": -29.0, "axial_b_MHz": {"HSE06": 30.4, "DD-PBE0": 29.6, "r²SCAN": 29.8, "PBEsol": 25.9, "PBEsol on the mesh": 28.1}, "principal_values_in_HSE06_MHz": [64.0, -33.0, -21.6], "axis_of_b_in_HSE06": "-0.16 0.89 -0.43"}, {"nucleus": "²⁹Si", "count": 2, "place_Å": "-1.75 -1.07 0.63", "from_the_nearest_atom_with_the_most_spin_Å": 2.58, "neighbours": "4 C at 1.83 to 1.88 Å", "spin_on_each_atom": {"HSE06": 0.033, "DD-PBE0": 0.034, "r²SCAN": 0.034, "PBEsol": 0.036, "PBEsol on the mesh": 0.034}, "spin_in_its_sphere_in_HSE06": {"s": 0.007, "p": 0.016, "d": 0.007}, "isotropic_a_MHz": {"HSE06": -66.6, "DD-PBE0": -67.4, "r²SCAN": -78.4, "PBEsol": -70.7, "PBEsol on the mesh": -62.7}, "axial_b_MHz": {"HSE06": -6.66, "DD-PBE0": -6.79, "r²SCAN": -6.77, "PBEsol": -7.0, "PBEsol on the mesh": -6.42}, "principal_values_in_HSE06_MHz": [-80.0, -60.4, -59.6], "axis_of_b_in_HSE06": "0.78 0.48 -0.39"}, {"nucleus": "²⁹Si", "count": 1, "place_Å": "0.10 2.02 0.72", "from_the_nearest_atom_with_the_most_spin_Å": 1.82, "neighbours": "4 C at 1.82 to 1.87 Å", "spin_on_each_atom": {"HSE06": 0.023, "DD-PBE0": 0.025, "r²SCAN": 0.019, "PBEsol": 0.028, "PBEsol on the mesh": 0.029}, "spin_in_its_sphere_in_HSE06": {"s": 0.003, "p": 0.005, "d": 0.009}, "isotropic_a_MHz": {"HSE06": -26.0, "DD-PBE0": -28.4, "r²SCAN": -23.1, "PBEsol": -31.8, "PBEsol on the mesh": -39.8}, "axial_b_MHz": {"HSE06": -3.68, "DD-PBE0": -3.96, "r²SCAN": -2.88, "PBEsol": -4.37, "PBEsol on the mesh": -4.75}, "principal_values_in_HSE06_MHz": [-33.3, -22.5, -22.0], "axis_of_b_in_HSE06": "-0.04 0.97 0.24"}, {"nucleus": "¹³C", "count": 1, "place_Å": "1.61 -0.92 2.64", "from_the_nearest_atom_with_the_most_spin_Å": 2.79, "neighbours": "4 Si at 1.84 to 1.90 Å", "spin_on_each_atom": {"HSE06": 0.041, "DD-PBE0": 0.042, "r²SCAN": 0.042, "PBEsol": 0.044, "PBEsol on the mesh": 0.043}, "spin_in_its_sphere_in_HSE06": {"s": 0.004, "p": 0.022}, "isotropic_a_MHz": {"HSE06": 23.8, "DD-PBE0": 23.1, "r²SCAN": 26.7, "PBEsol": 22.0, "PBEsol on the mesh": 20.0}, "core's_part_of_a_in_HSE06_MHz": -4.1, "axial_b_MHz": {"HSE06": 4.3, "DD-PBE0": 4.35, "r²SCAN": 4.44, "PBEsol": 4.37, "PBEsol on the mesh": 4.31}, "principal_values_in_HSE06_MHz": [32.4, 19.7, 19.3], "axis_of_b_in_HSE06": "0.45 -0.29 0.84"}, {"nucleus": "¹³C", "count": 1, "place_Å": "1.62 2.77 0.00", "from_the_nearest_atom_with_the_most_spin_Å": 2.79, "neighbours": "4 Si at 1.84 to 1.89 Å", "spin_on_each_atom": {"HSE06": 0.036, "DD-PBE0": 0.036, "r²SCAN": 0.036, "PBEsol": 0.038, "PBEsol on the mesh": 0.036}, "spin_in_its_sphere_in_HSE06": {"s": 0.003, "p": 0.018}, "isotropic_a_MHz": {"HSE06": 21.4, "DD-PBE0": 20.7, "r²SCAN": 23.5, "PBEsol on the mesh": 21.1}, "core's_part_of_a_in_HSE06_MHz": -3.4, "axial_b_MHz": {"HSE06": 3.72, "DD-PBE0": 3.76, "r²SCAN": 3.8, "PBEsol": 3.78, "PBEsol on the mesh": 3.56}, "principal_values_in_HSE06_MHz": [28.9, 17.8, 17.7], "axis_of_b_in_HSE06": "0.59 0.79 -0.17"}, {"nucleus": "¹³C", "count": 2, "place_Å": "-1.58 -2.78 -0.01", "from_the_nearest_atom_with_the_most_spin_Å": 3.68, "neighbours": "4 Si at 1.84 to 1.90 Å", "spin_on_each_atom": {"HSE06": 0.032, "DD-PBE0": 0.033, "r²SCAN": 0.032, "PBEsol": 0.035, "PBEsol on the mesh": 0.035}, "spin_in_its_sphere_in_HSE06": {"s": 0.003, "p": 0.017}, "isotropic_a_MHz": {"HSE06": 18.1, "DD-PBE0": 17.4, "r²SCAN": 19.4, "PBEsol": 16.2, "PBEsol on the mesh": 17.7}, "core's_part_of_a_in_HSE06_MHz": -3.18, "axial_b_MHz": {"HSE06": 3.4, "DD-PBE0": 3.46, "r²SCAN": 3.43, "PBEsol": 3.5, "PBEsol on the mesh": 3.46}, "principal_values_in_HSE06_MHz": [24.9, 14.7, 14.6], "axis_of_b_in_HSE06": "0.37 0.93 0.03"}, {"nucleus": "²⁹Si", "count": 1, "place_Å": "1.76 -0.95 0.80", "from_the_nearest_atom_with_the_most_spin_Å": 1.83, "neighbours": "4 C at 1.83 to 1.87 Å", "spin_on_each_atom": {"HSE06": 0.018, "DD-PBE0": 0.019, "r²SCAN": 0.013, "PBEsol": 0.022, "PBEsol on the mesh": 0.024}, "spin_in_its_sphere_in_HSE06": {"s": 0.002, "p": 0.002, "d": 0.009}, "isotropic_a_MHz": {"PBEsol": -22.4, "PBEsol on the mesh": -31.8}, "axial_b_MHz": {"HSE06": -2.41, "DD-PBE0": -2.65, "r²SCAN": -1.67, "PBEsol": -2.99, "PBEsol on the mesh": -3.44}, "principal_values_in_HSE06_MHz": [-21.8, -14.8, -14.4], "axis_of_b_in_HSE06": "0.78 -0.51 0.35"}], "agreement_between_methods": {"about": "Each is against HSE06. The overlap is 1 − Σ|s − s′|/Σ(|s| + |s′|) over all atoms, and is 1 where their spins are the same. The counts and the mean are over the shells above that have a principal value of 5 MHz or more in HSE06, and the mean is of the changes' sizes, in the principal value whose axis lies nearest to that of HSE06's largest.", "DD-PBE0": {"overlap_of_the_atoms'_spins": 0.98, "shells_with_the_same_sign_of_a": "8 of 8", "same_strongest_shell": true, "mean_change_in_the_largest_principal_value_percent": 5}, "r²SCAN": {"overlap_of_the_atoms'_spins": 0.96, "shells_with_the_same_sign_of_a": "8 of 8", "same_strongest_shell": true, "mean_change_in_the_largest_principal_value_percent": 19}, "PBEsol": {"overlap_of_the_atoms'_spins": 0.93, "shells_with_the_same_sign_of_a": "8 of 8", "same_strongest_shell": true, "mean_change_in_the_largest_principal_value_percent": 14}}, "host_crystal": {"space_group": "P6_3mc", "primitive_cell_Å": ["3.0779 0.0000 0.0000", "-1.5390 2.6655 0.0000", "0.0000 0.0000 10.0772"], "supercell_matrix": [[0, 4, 0], [2, -1, -1], [-5, -2, 0]], "nearest_image_Å": 12.3}, "run_times": ["a rough start in PBEsol or PBEsol+U, an HSE06 relaxation, and the couplings in HSE06 and then in the three other methods, and in PBEsol on a mesh, in VASP (161 atoms): 3,644 s on 16 vCPUs (Intel Xeon)."]}